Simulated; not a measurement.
{"formula": "CaLa2Sc", "space_group": "P4/mmm", "property": "a calculation that gave no result", "of": {"calculation": "magnetocrystalline anisotropy", "settings": {"functional": "r2SCAN", "self-consistent": false}}, "method": {"name": "magnetocrystalline anisotropy, for the crystal as relaxed in r²SCAN", "program": "dft"}, "caution": "The crystal's structure or ground state is in some doubt; see the notes after the results.", "structure": {"cell": {"a": 4.059, "c": 8.777}, "sites": [["Ca", "1a", 0, 0, 0], ["La", "2h", 0.5, 0.5, 0.2858], ["Sc", "1b", 0, 0, 0.5]], "relaxed_in": "r²SCAN", "starting_structure": "a calculated one from the Alexandria database"}, "ground_state": {"method": "r²SCAN", "program": "dft", "energy_above_hull_meV_per_atom": 76, "magnetic_order": "ferromagnetic"}, "notes_on_the_results": {"notes": ["The anisotropy is not settled, since the spins' response to spin–orbit coupling could not be solved.", "The remaining notes are on the crystal's structure and ground state.", "DFT often gives a metal weak moments that the real one lacks, so this one's may not be real."]}, "run_times": {"this_calculation": ["r²SCAN single point with force-theorem magnetic anisotropy, stopped by an error (4 atoms, 405 k-points, spin-polarised): 21 s on 16 vCPUs (Intel Xeon)."]}}